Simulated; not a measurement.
{"formula": "BaHo2NiO5", "space_group": "Immm", "property": "relaxed structure and formation energy", "method": {"name": "r²SCAN+U (U = 2.4 eV on Ni)", "program": "our DFT code", "known_error": "On oxides and halides with a U in our tests, it missed measured formation enthalpies by 0.03 eV per atom and volumes by 1% on average. Its competing phases and elements may have used any of our builds. Put on one zero, their energies agreed within 0.13 meV per atom in nine of ten, but about one magnetic run in fifty ended in another state."}, "notes": ["A learned potential took the relaxation's first steps, and DFT finished it. No distortion of lower symmetry was looked for, except any that an order of spins or orbitals brings, so the crystal may be unstable against one.", "The hull is built from a list of measured and predicted phases of these elements, in the same method. Most of those were relaxed by a learned potential and then loosely by DFT, which in a few left the potential's cell as it was.", "The energies of the metals with a U, and of O₂, F₂ and Cl₂, each have a shift that is fitted to measured formation enthalpies.", "A label such as O1 counts that element's sites, in the structure's order.", "The formation energy is relative to bcc Ba, hcp Ho (taken without spin, though weak 5d moments would lower that metal by about 20 meV per atom in r²SCAN with 4f frozen), Ni's fitted energy and O₂'s fitted energy.", "Our list of phases has no other structure of this formula, so none was compared.", "Ho is calculated as trivalent, with its 4f electrons held in the core, so their moment and levels are left out. Its PAW file is pslibrary's, regenerated with an added f projector that was set by agreement with VASP.", "Holding 4f in the core leaves false steps in formation energy from one lanthanide to the next. In our tests against measurement, and relative to La₂O₃, the sesquioxides in plain r²SCAN are bound too weakly by 0.4 eV for each Pr, 0.25 for Nd and 0.1 for Sm, and too strongly by up to 0.1 for Tb to Er and 0.2 for Tm. Gd's and Lu's, with 4f in the valence, are 0.15 and 0.2 too weak on that scale. The steps are smaller in alloys. The energy above the hull mostly cancels these steps. A frozen 4f shell overstates the lanthanides' contraction. In our r²SCAN tests against measured cells, insulators' volumes were typically 2% too large with Pr or Nd and 1 to 2% too small with Dy to Tm, against 0.5% too large with Y, La or Lu.", "Its gap is called direct or indirect in the zone of the magnetic cell, which is twice as large as the crystal's primitive cell and folds its bands.", "In our tests on oxides of divalent Mn or Ni, the gap in r²SCAN with a U was mostly too narrow, by up to 1.8 eV.", "r²SCAN+U can choose the wrong magnetic order, or give one to a crystal that really has none."], "values": {"formation_energy_eV_per_atom": -3.175, "energy_above_hull_meV_per_atom": 9, "band_gap_eV": 2.71, "gap_is_direct": false, "least_direct_gap_eV": 2.97, "density_g_per_cm3": 8.28, "volume_Å3_per_atom": 13.49, "magnetic_order_without_4f_moments": "antiferromagnetic", "kind_of_order_is_decided_in_this_method": true, "net_moment_without_4f_moments_μB_per_formula_unit": 0.0, "dimensions_of_bonding": 3, "is_polar": false, "nearest_neighbours_Å": {"Ni–O": 1.88, "Ho–O": 2.23, "Ba–O": 2.86}, "neighbours": {"Ba": "10 O (2 at 2.86 and 8 at 2.94 Å)", "Ho": "7 O (2 at 2.23, 1 at 2.29 and 4 at 2.40 Å)", "Ni": "6 O (2 at 1.88 and 4 at 2.18 Å, the nearest two 180° apart) [NiO₆ octahedron, uneven bonds, angles 78 to 102°]", "O1": "2 Ni at 1.88 Å (180° apart), 2 Ho at 2.29 Å and 2 Ba at 2.86 Å", "O2": "1 Ni at 2.18 Å, 3 Ho (1 at 2.23 and 2 at 2.40 Å) and 2 Ba at 2.94 Å"}, "shortest_distances_of_other_pairs_Å": {"Ho–Ni": 2.96, "Ba–Ni": 3.43, "Ho–Ho": 3.59, "Ba–Ho": 3.67, "Ba–Ba": 3.76, "Ni–Ni": 3.76}, "lowest_mixture_of_other_formulas": [{"formula": "Ba5Ho8Ni4O21", "space_group": "I4/m", "share_of_atoms": 0.844, "formation_energy_eV_per_atom": -3.174, "structure_is_by_analogy": true}, {"formula": "Ho2O3", "space_group": "Ia-3", "share_of_atoms": 0.111, "formation_energy_eV_per_atom": -4.035, "structure_is_from": "the Materials Project"}, {"formula": "NiO", "space_group": "Fm-3m", "share_of_atoms": 0.044, "formation_energy_eV_per_atom": -1.234, "structure_is_from": "the Materials Project"}], "energy_above_that_mixture_meV_per_atom": 9}, "measured": ["Measured at an unlisted temperature: a = 3.755 Å, b = 5.732 Å and c = 11.271 Å (García-Matres et al., Solid State Communications, 1993; COD 1006064). The relaxed volume is 0.1% larger. In the measured cell, the relaxed fractional coordinates put every atom within 0.02 Å of its measured place.", "Measured: volume 13.48 Å³/atom (diffraction).", "Measured: volume 13.66 Å³/atom (diffraction)."], "structure": {"cell": {"a": 3.756, "b": 5.73, "c": 11.287}, "sites": [["Ba", "2a", 0, 0, 0], ["Ho", "4j", 0.5, 0, 0.297], ["Ni", "2c", 0.5, 0.5, 0], ["O", "2d", 0.5, 0, 0.5], ["O", "8l", 0, 0.2398, 0.3497]], "relaxed_in": "r²SCAN+U (U = 2.4 eV on Ni)", "before_relaxation": {"source": "a measured one from the Crystallography Open Database", "space_group": "Immm", "cell": {"a": 3.755, "b": 5.732, "c": 11.271}, "sites": [["Ba", "2a", 0, 0, 0], ["Ho", "4j", 0.5, 0, 0.2975], ["Ni", "2c", 0.5, 0.5, 0], ["O", "2d", 0.5, 0, 0.5], ["O", "8l", 0, 0.2414, 0.3505]]}}, "notes_on_the_results": {"notes": ["Through its 10 O, Ba shares faces with 2 Ba, 4 Ho and 4 Ni, edges with 4 Ho, and corners with 2 Ba and 8 Ho. Through its 7 O, Ho shares faces with 2 Ba and 2 Ni, edges with 2 Ba and 6 Ho, and corners with 4 Ba, 1 Ho and 2 Ni. Through its 6 O, Ni shares faces with 4 Ba and 4 Ho, and corners with 4 Ho and 2 Ni (Ni–O–Ni 180°).", "The relaxed crystal is itself among the listed phases, one from the Materials Project, and the Materials Project or the COD lists a sample in its space group.", "Occupations of the d shells' natural orbitals, out of 1 for each spin, with U = 2.4 eV on Ni: Ni, majority 1.00 × 2, 0.99 × 2, 0.98 and minority 1.00, 0.99 × 2, 0.21, 0.14."]}, "run_times": {"relaxation_and_ground_state": ["Our DFT code, r²SCAN+U single point, 12 runs: from 5 s (9 atoms, 48 k-points, spin-polarised, light settings) to 54 s (18 atoms, 200 k-points, spin-polarised) on 4 vCPUs, summing to 2.9 min.", "Our DFT code, r²SCAN+U relaxation (9 atoms, 72 k-points, spin-polarised, 5 steps): 23 s on 4 vCPUs (Intel Xeon Platinum 8375C).", "Our DFT code, r²SCAN+U single point with band energies (18 atoms, 200 k-points, bands at 107 k-points, spin-polarised): 1.7 min on 4 vCPUs (Intel Xeon 6975P-C).", "Our DFT code, r²SCAN+U single point with band energies (18 atoms, 200 k-points, bands at 33 k-points, spin-polarised): 4 s on one H100 GPU.", "Our DFT code, r²SCAN+U single point with band energies (18 atoms, 200 k-points, bands at 22 k-points, spin-polarised): 12 s on 16 vCPUs (AMD EPYC).", "Together these used 23 vCPU-minutes and 4 s of an H100."]}}